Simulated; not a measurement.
{"formula": "Pb3GeO5", "space_group": "P2_1", "property": "point defect", "of": {"defect": "Tl on Pb's site", "site": ["Pb", "2a", 0.0058, 0, 0.019]}, "method": {"name": "r²SCAN supercell at one k-point, searched from several starting structures in PBEsol, corrected for its size, and set against HSE06's band edges", "program": "VASP 6.6.1, with our DFT code for the band edges and the permittivity, and pydefect 0.10.1 for the correction", "known_error": "Twenty-four acceptors' levels were 0.26 eV from measured ones on average, and mostly too deep, and localised holes were up to 0.8 eV too deep; formation energies were 0.5 eV off for Schottky and Frenkel pairs, nearly all in halides, and a like calculation of neutral oxygen vacancies was 0.8 eV off."}, "notes": ["Spin–orbit coupling is left out, and could move a level in the 6p shell of Tl by half an eV or more, though hardly one in its 6s shell.", "The remaining notes are on the crystal's structure and ground state.", "The gap in r²SCAN is typically 20 to 30% too narrow, by our tests.", "With spin–orbit coupling a gap in r²SCAN is usually too narrow, so it needn't be nearer the real one than the gap without."], "caution": "Some of these results are doubtful; see the notes after them.", "structure": {"cell": {"a": 5.314, "b": 10.552, "c": 5.543, "beta": 93.17}, "sites": [["Pb", "2a", 0.0058, 0, 0.019], ["Pb", "2a", 0.0146, 0.7332, 0.4953], ["Pb", "2a", 0.476, 0.2487, 0.0526], ["Ge", "2a", 0.4758, 0.0082, 0.5536], ["O", "2a", 0.1248, 0.6936, 0.8933], ["O", "2a", 0.2, 0.5434, 0.4029], ["O", "2a", 0.3332, 0.0691, 0.8109], ["O", "2a", 0.3296, 0.0904, 0.3058], ["O", "2a", 0.4265, 0.8446, 0.5323]], "relaxed_in": "r²SCAN", "starting_structure": "a measured one from the Crystallography Open Database"}, "values": {"host_band_gap_eV": 3.31, "stable_charges": [1, 0, -1], "transition_levels": [{"charges": "+1/0", "above_valence_band_eV": null, "below_conduction_band_eV": null}, {"charges": "0/-1", "above_valence_band_eV": 0.96, "below_conduction_band_eV": 2.34, "kind": "hole localised at the defect"}], "formation_energy_with_fermi_level_at_valence_band_top_eV": {"+1": 0.42, "0": 0.92, "-1": 1.88}, "formation_energy_with_fermi_level_in_mid_gap_eV": 0.23, "growth_for_these_energies": {"favours_the_defect": "most", "chemical_potentials_from_elements_at_0_K_eV": {"Tl": -0.58, "Pb": -1.4}, "in_equilibrium_with": ["O₂ gas at 1000 K and 1 bar", "solid Tl₆Ge₂O₇ (structure by analogy)"]}, "unpaired_electrons": {"+1": 0, "0": 1, "-1": 0}}, "ground_state": {"method": "r²SCAN", "program": "our DFT code", "energy_above_hull_meV_per_atom": 0, "magnetic_order": "none"}, "notes_on_the_results": {"notes": ["Charges from +1 to −1 were calculated, in a supercell of 72 atoms whose images lie 11.1 Å apart. There, at one mean-value k-point, away from Γ, VASP relaxed ten defect structures with PBEsol, and then, with r²SCAN, the best at each charge that the defect held. A relaxation stops, often at its first step in the second functional, once it is predicted to gain under 4 meV more in the first or 8 meV in the second, and that gain is counted. One that runs out of steps may have up to 50 meV left. The size correction (after Kumagai and Oba) uses a static permittivity of 12 to 28 by axis. Of three sites it is on the one that is lowest at a charge of −1, by 0.03 and 0.05 eV in PBEsol. Its other charges were started only there, and on another site its levels may differ.", "Aligned by the mean electrostatic potential, HSE06's valence-band top lies 0.41 eV below r²SCAN's, and its conduction-band bottom 0.14 eV above r²SCAN's, whose gap is 2.76 eV with the supercell's settings. These values leave out spin–orbit coupling, which narrows the ground state's gap by 0.17 eV. Unless it is said below, a deep level stays put while those edges move, so its depth changes by that edge's shift.", "The level (+1/0) isn't settled, since if the localised hole comes out too deep, it comes out too near the valence band. The crossing (+1/−1) doesn't depend on that, and lies 0.73 eV above the valence-band top. At the level (0/−1) the hole is localised on a single Tl (one with 3 O neighbours). Its energy is taken from the orbital that it empties, in the distorted cell with that orbital filled, since r²SCAN would spread it out, and moves with the valence-band top from r²SCAN to HSE06. In our tests holes that spread this far over their neighbours came out 0.2 to 0.3 eV too deep in a cell of the usual size.", "At a charge of −1, it has 4 O at 2.45 to 2.91 Å, where Pb had 4 O at 2.22 to 2.57 Å. At a charge of +1, it has 4 O at 2.14 to 2.57 Å, where Pb had 4 O at 2.22 to 2.57 Å, and lies 0.3 Å off the site. At a charge of 0 the defect has the localised hole. 39% of its orbital is on one Tl, with 31% in all on three O nearby. The Tl's 3 bonds to O, of 2.45 to 2.62 Å, shorten by between 0.06 and 0.23 Å. The Tl moves 0.31 Å relative to those neighbours.", "The following capture's numbers are only for information, and aren't settled, since the carrier is loosely trapped, and in GaN such a one's emission came out 0.8 eV too low. At a charge of 0 the defect can capture an electron from the conduction-band bottom, which frees 2.34 eV. The atoms then move, by 5.1 amu^½ Å in mass-weighted distance, and give 0.76 eV to phonons, so the emission peaks at 1.58 eV. Of that relaxation, 0.25 eV is the correction for the cell's size, mostly for the ions' polarisation beyond it. The motion and its forces are only those within the cell. By the forces that set off that motion, the phonons' mean energy is 45 meV, and so the Huang–Rhys factor is 17. That makes the band 0.43 eV wide at half its height in the cold, and 0.52 eV at 300 K. The two states' parabolas cross 0.82 eV up, which is the classical barrier to capture without light. Any error in HSE06's gap passes into these energies.", "By this method a hole also traps itself in the perfect crystal, by 0.31 eV, so no more than the rest of its depth binds it to the defect.", "These numbers aren't settled, and are only for information. Counted from the valence-band top, the runs put the level (+1/0) at 0.49 eV.", "O₂ is taken as no richer than at 1000 K and 1 bar, and all else is at 0 K. With the Fermi level less than 1.43 eV below the conduction-band bottom its energy is below zero, so it would form until it had pushed the Fermi level back.", "The charge 0 is stable by only 0.23 eV, which is within this method's error, so it may not be stable at all. Only the nearest neighbours are listed, so longer bonds may be left out. In such a compound of Pb, HSE06's gap may be too wide as well as too narrow, and the levels' depths err with it. The edges' error also passes into the formation energies of charged states, and of those with a shallow or localised carrier.", "The remaining notes are on the crystal's structure and ground state.", "Learned potentials relaxed some other structures of this formula and put them higher, and DFT didn't calculate them, so one may still be lower."]}, "run_times": {"this_property": ["Our DFT code, r²SCAN single point (18 atoms, 36 k-points): 20 s on 4 vCPUs (Intel Xeon 6975P-C).", "Our DFT code, HSE06 single point with band energies (18 atoms, 45 k-points, bands at 2 k-points): 2.7 min on 16 vCPUs (AMD EPYC).", "Our DFT code, r²SCAN single point with band energies (18 atoms, 64 k-points, bands at 4 k-points): 16 s on 4 vCPUs (AMD EPYC).", "Our DFT code, r²SCAN DFPT Γ-point phonons, permittivity and Born charges with their ground state (18 atoms, 48 k-points, further k-points of its own for the field's response): 83 s on 16 vCPUs (AMD EPYC).", "pydefect, finite-size charge corrections, 16 runs: 2 to 5 s each on 4 vCPUs (AMD EPYC), summing to 50 s.", "Its runs, timed or not, include those on the perfect crystal, and any on an element, but not those behind its hull of competing phases."]}}